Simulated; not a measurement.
{"formula": "CdAs2", "space_group": "I4_122", "property": "point defect", "of": {"defect": "Sn on As's site"}, "method": {"name": "r²SCAN+rVV10 supercell at one k-point, searched from several starting structures in PBEsol, corrected for its size, and set against HSE06's band edges", "program": "VASP 6.6.1, with our DFT code for the band edges and the permittivity, and pydefect 0.10.1 for the correction", "known_error": "Twenty-four acceptors' levels were 0.26 eV from measured ones on average, and mostly too deep; formation energies were 0.5 eV off for Schottky and Frenkel pairs, nearly all in halides, and a like calculation of neutral oxygen vacancies was 0.8 eV off."}, "notes": ["Charges from +1 to −1 were calculated, in a supercell of 48 atoms whose images lie 11.3 Å apart. There, at one mean-value k-point, away from Γ, VASP relaxed eight defect structures with PBEsol, and then, with r²SCAN+rVV10, the best at each charge that the defect held. A relaxation stops, often at its first step in the second functional, once it is predicted to gain under 4 meV more in the first or 8 meV in the second, and that gain is counted. One that runs out of steps may have up to 50 meV left. The size correction (after Kumagai and Oba) uses a static permittivity of 17.2 to 18.6 by axis.", "Only the nearest neighbours are listed, so longer bonds may be left out."], "caution": "Some of these results are doubtful; see the notes after them.", "values": {"host_band_gap_eV": 0.93, "stable_charges": [0, -1], "further_charges_may_be_stable": true, "transition_levels": [{"charges": "0/-1", "above_valence_band_eV": 0.24, "below_conduction_band_eV": 0.69}], "formation_energy_with_fermi_level_at_valence_band_top_eV": {"0": 1.52, "-1": 1.77}, "formation_energy_with_fermi_level_in_mid_gap_eV": 1.3, "growth_for_these_energies": {"favours_the_defect": "most", "chemical_potentials_from_elements_at_0_K_eV": {"Sn": -0.33, "As": -0.1}, "in_equilibrium_with": ["solid CdAs from the Materials Project", "solid CdSnAs₂ from the Materials Project"]}, "unpaired_electrons": {"0": 1, "-1": 0}}, "structure": {"cell": {"a": 7.981, "c": 4.691}, "sites": [["Cd", "4a", 0, 0, 0], ["As", "8f", 0.4396, 0.25, 0.125]], "relaxed_in": "r²SCAN+rVV10", "starting_structure": "a calculated one from the Materials Project"}, "ground_state": {"method": "r²SCAN+rVV10", "program": "our DFT code", "energy_above_hull_meV_per_atom": 0, "magnetic_order": "none"}, "notes_on_the_results": {"notes": ["Aligned by the mean electrostatic potential, HSE06's valence-band top lies 0.16 eV below r²SCAN+rVV10's, and its conduction-band bottom 0.16 eV above r²SCAN+rVV10's, whose gap is 0.62 eV with the supercell's settings. Unless it is said below, a deep level stays put while those edges move, so its depth changes by that edge's shift.", "At a charge of 0 the hole has a wide orbital made of the band's own states, so that hole's energy is counted from the valence-band top, and moves with it from r²SCAN to HSE06.", "At a charge of −1, it has 2 As at 2.65 Å and 2 Cd at 2.74 Å, where As had 2 As at 2.44 Å and 2 Cd at 2.70 Å. At a charge of 0, with one unpaired electron and 31% of the atoms' spin on one Sn, it has 2 As at 2.65 Å and 2 Cd at 2.85 Å, where As had 2 As at 2.44 Å and 2 Cd at 2.70 Å.", "The following capture's numbers are only for information, and aren't settled, since a carrier has a wide orbital, which so small a cell confines. At a charge of 0 the defect can capture an electron from the conduction-band bottom, which frees 0.69 eV. The atoms then move, by 3.2 amu^½ Å in mass-weighted distance, and give 0.16 eV to phonons, so the emission peaks at 0.53 eV. Of that relaxation, 0.04 eV is the correction for the cell's size, mostly for the ions' polarisation beyond it. The motion and its forces are only those within the cell. By the forces that set off that motion, the phonons' mean energy is 13 meV, and so the Huang–Rhys factor is 12. That makes the band 0.11 eV wide at half its height in the cold, and 0.22 eV at 300 K. The two states' parabolas cross 0.42 eV up, which is the classical barrier to capture without light. Any error in HSE06's gap passes into these energies.", "These further numbers aren't settled. A state at a charge of +1 isn't counted, since a carrier is too loosely held for this method to be trusted on its energy. If it is counted, then by r²SCAN+rVV10's own states, at +1, 0 and −1, (+1/0) lies 0.03 eV above the valence-band top. A carrier in a wide orbital is counted from its band edge there, and moves with it from r²SCAN to HSE06. The energy of so spread a hole depends on the cell. At its one k-point, the perfect crystal's highest filled level lies 0.21 eV below the valence-band top.", "The remaining notes are on the crystal's structure and ground state.", "At its size, the gap in r²SCAN+rVV10 is typically 20 to 40% too narrow, by our tests, and can be under half the real one."]}, "run_times": {"this_property": ["Our DFT code, r²SCAN single point, 2 runs (6 atoms): 3 s (81 k-points) and 14 s (256 k-points) on 4 vCPUs (AMD EPYC).", "Our DFT code, r²SCAN single point with band energies, 3 runs (6 atoms): from 12 s (160 k-points, bands at 6 k-points) to 20 s (160 k-points, bands at 84 k-points) on 4 vCPUs (AMD EPYC), summing to 46 s.", "Our DFT code, HSE06 single point with band energies (6 atoms, 6×6×6 k-mesh, bands at 3 k-points): 85 s on 16 vCPUs (AMD EPYC).", "Our DFT code, r²SCAN DFPT Γ-point phonons, permittivity and Born charges with their ground state (6 atoms, 160 k-points, 1,215-point k-mesh for the density and further k-points of its own for the field's response): 59 s on 16 vCPUs (AMD EPYC).", "pydefect, finite-size charge corrections, 9 runs: 2 to 4 s each on 4 vCPUs (Intel Xeon), summing to 21 s.", "Its runs, timed or not, include those on the perfect crystal, and any on an element, but not those behind its hull of competing phases."]}}